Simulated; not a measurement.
{"formula": "LiTlUSe3", "space_group": "Cmcm", "property": "refractive index and optical absorption", "method": {"name": "r²SCAN+rVV10 by independent particles, moved to HSE06's gap, without excitons, local fields, phonons or spin–orbit coupling", "program": "dft", "known_error": "We have no test on magnets, and in our tests on 54 other crystals with direct gaps over 1.2 eV, it missed the refractive index measured below the gap by 3% on average."}, "notes": ["Spin–orbit coupling, which is left out, splits a partly filled f shell, and may change the gap and this spectrum markedly.", "The onsets share the error of HSE06's gap. We have no test on such magnets, and in our tests on four magnetic dioxides of actinides HSE06 missed the measured gap by 0.3 eV on average.", "The remaining notes are on the crystal's structure and ground state.", "A partly filled 5f shell has several states in r²SCAN, and a calculation can end in one that is up to 0.1 eV per atom above the lowest, with another gap and another ranking of the magnetic orders.", "The ground state's moments on uranium are the spins alone, without the orbital moments that spin–orbit coupling brings. The real moments on uranium, and their order, may be quite different, or they may vanish.", "r²SCAN puts the filled 5f levels of uranium too high and the empty ones too low, so the real gap may be much wider than r²SCAN's.", "With spin–orbit coupling a gap in r²SCAN+rVV10 is usually too narrow, so it needn't be nearer the real one than the gap without.", "r²SCAN+rVV10 can choose the wrong magnetic order, or give one to a crystal that really has none."], "caution": "Some of these results are doubtful; see the notes after them.", "structure": {"cell": {"a": 4.239, "b": 13.754, "c": 10.988}, "sites": [["Li", "4c", 0, 0.456, 0.25], ["Tl", "4c", 0, 0.7378, 0.25], ["U", "4a", 0, 0, 0], ["Se", "4c", 0, 0.0585, 0.25], ["Se", "8f", 0, 0.3684, 0.0494]], "relaxed_in": "r²SCAN+rVV10", "starting_structure": "a calculated one from the Open Quantum Materials Database"}, "values": {"refractive_index_at_long_wavelengths": 2.55, "electronic_permittivity": 6.5, "refractive_index_at_589_nm": 2.78, "refractive_index_at_589_nm_by_polarisation": {"along a": 2.87, "along b": 2.64, "along c": 2.85}, "birefringence_at_long_wavelengths": 0.165, "birefringence_at_589_nm": 0.233, "abbe_number": null, "onset_of_direct_absorption_at_1_per_μm_eV": 2.27, "onset_above_band_gap_eV": 0.14, "onset_of_direct_absorption_at_10_per_μm_eV": 3.3, "direct_absorption_at_589_nm_per_μm": 0, "efficiency_of_an_ideal_solar_cell_0.5_μm_thick_by_direct_absorption_percent": 15.0}, "ground_state": {"method": "r²SCAN+rVV10", "program": "dft", "energy_above_hull_meV_per_atom": 16, "magnetic_order": "antiferromagnetic", "kind_of_order_is_decided_in_this_method": false}, "notes_on_the_results": {"notes": ["Every transition is moved up by 1.41 eV, which makes the least direct gap 2.17 eV, as in HSE06. The band gap in HSE06 is 2.14 eV, and without phonons nothing is absorbed between the two.", "The transition across r²SCAN+rVV10's least direct gap is forbidden or nearly so: its Kane energy 2|p|²/m is under 0.01 eV. The first transition at that point whose mean Kane energy is 1 eV or more lies 2.83 eV higher.", "The polarisations' onsets lie close together: their spread, from where one reaches 1 per μm to where all do, is 0.06 eV.", "Up to 9 eV, the mean ε₂, smoothed by 0.1 eV, has peaks of 1.7 at 2.5 eV and 11 at 6.1 eV.", "The mean index rises by 0.0440 from 656 to 486 nm, for an Abbe number of 40.7, which doesn't count, since the crystal absorbs at or near those wavelengths.", "The mean indices, the absorption, its onsets and the efficiency are from n and k averaged over the three principal polarisations, whose permittivities are the eigenvalues of the complex tensor. The electronic permittivity is the mean of those eigenvalues in the static limit, and so needn't be the mean index squared.", "Sunlight (AM1.5G) offers 11.8 mA/cm² above the band gap of 2.14 eV, of which a film 500 nm thick on a mirror, with no reflection at its front, absorbs 8.9. With only the radiative loss of a perfect absorber with that gap, a film's efficiency would be 15.0%. That is as uncertain as the absorption near the edge.", "The shift exceeds the gap that it corrects, so the strength of the absorption near the edge is uncertain. Where that absorption is strong, the index is uncertain too, even at long wavelengths. In a magnet one shift for all transitions is crude, and those within an ion's own shell, which colour many such crystals, are missing. Its magnetic order, with its orbitals, has less symmetry than the given structure, and so adds to any difference between polarisations. Domains, or warmth, would average that part out. With Tl and uranium, spin–orbit coupling could lower the edge by anything from almost nothing to about 1.2 eV, and no value from this spectrum is corrected for that. If p, d or f levels of Tl and uranium form a band edge, spin–orbit coupling mixes them, which can brighten a weak or forbidden transition, though not one that parity forbids. r²SCAN+rVV10 misplaces the f levels of uranium, so the transitions from or to them are unreliable.", "The order of its spins splits polarisations that the given structure makes alike, so the spread of the onsets is unsure, and the birefringence may owe something to that order.", "The remaining notes are on the crystal's structure and ground state.", "In its magnetic order, a distortion shifts atoms by up to 0.02 Å, which is averaged out in the structure that is given.", "The ground state's band edges weren't searched for again with spin–orbit coupling, so its gap with that may be too wide."]}, "run_times": {"this_property": ["HSE06 single point with band energies, with its SCF unconverged, 2 runs (24 atoms, 12 k-points, bands at 7 k-points, spin-polarised): 3.0 to 4.8 min each on 32 vCPUs (Intel Xeon).", "PBEsol+U single point, 2 runs (24 atoms, 4 k-points, spin-polarised): 17 s to 8.6 min each on 4 vCPUs (Intel Xeon).", "PBEsol+U search for the lowest filling of the orbitals (24 atoms, 4 k-points, spin-polarised, light settings): 8.1 min on 4 vCPUs (Intel Xeon).", "HSE06 single point with band energies (24 atoms, 12 k-points, bands at 7 k-points, spin-polarised): 85 min on 32 vCPUs (Intel Xeon).", "r²SCAN+rVV10 single point with independent-particle optics, with its SCF unconverged, 3 runs (24 atoms, 144 k-points, spin-polarised): from 8.7 min to 21 min (both of those: 1 k-point for the optics, 85 empty bands) on 16 vCPUs (Intel Xeon), summing to 41 min.", "r²SCAN+rVV10 single point with independent-particle optics, 2 runs (24 atoms, 144 k-points, spin-polarised): 10 min (1 k-point for the optics, 85 empty bands) and 74 min (163 empty bands, k·p interpolation between the k-points) on 32 vCPUs.", "Together these used 107 vCPU-hours."]}}